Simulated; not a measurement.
{"formula": "C13H13Cl3CuN4O2", "space_group": "P-1", "property": "Bader charges", "method": {"name": "r²SCAN+rVV10, with Bader's analysis of the density", "program": "our DFT code", "known_error": "In our tests on over 100 crystals, our DFT code's and VASP's mean charges of an element differed by 0.01 e in the median, and by about 0.3 e at most, in perchlorates, where our DFT code's match a calculation with all the electrons."}, "notes": ["Sites are numbered by element in the order of the structure's list, and are given only where an element's atoms differ by 0.05 e or more.", "A Bader charge is not an oxidation state: in a salt it's usually smaller, and in an alloy it also counts how the atoms share the space.", "Our own script averages the atoms' charges, and gives any maximum of the density on a bond between two like atoms of a non-metal or metalloid to those atoms.", "The remaining notes are on the crystal's structure and ground state.", "r²SCAN binds monovalent Cu in halides too weakly against divalent Cu and the metal, by 0.3 to 0.5 eV for each Cu atom in our tests against measurement. So it makes the real CuCl, CuBr and CuI unstable, and halides with less Cu too stable.", "Without a U, the gap in r²SCAN+rVV10 of a compound with moments on an open d shell can be several times too narrow.", "r²SCAN+rVV10 can choose the wrong magnetic order, or give one to a crystal that really has none."], "caution": "The crystal's structure or ground state is in some doubt; see the notes after the results.", "structure": {"cell": {"a": 8.703, "b": 9.149, "c": 9.712, "alpha": 80.85, "beta": 80.87, "gamma": 84.84}, "sites": [["Cu", "2i", 0.1971, 0.2522, 0.209], ["C", "2i", 0.0479, 0.5217, 0.8011], ["C", "2i", 0.0507, 0.2588, 0.8869], ["C", "2i", 0.093, 0.9059, 0.6599], ["C", "2i", 0.1069, 0.721, 0.0678], ["C", "2i", 0.1228, 0.6541, 0.7356], ["C", "2i", 0.1321, 0.3823, 0.8199], ["C", "2i", 0.1823, 0.5798, 0.091], ["C", "2i", 0.2524, 0.9124, 0.6106], ["C", "2i", 0.2845, 0.6521, 0.6886], ["C", "2i", 0.2946, 0.3825, 0.7694], ["C", "2i", 0.3497, 0.7857, 0.6259], ["C", "2i", 0.3661, 0.5108, 0.7081], ["C", "2i", 0.4567, 0.6765, 0.2921], ["O", "2i", 0.1265, 0.6437, 0.4136], ["O", "2i", 0.3481, -0.0023, 0.9066], ["N", "2i", 0.0302, 0.7806, 0.722], ["N", "2i", 0.107, 0.4618, 0.1548], ["N", "2i", 0.4082, 0.2682, 0.7668], ["N", "2i", 0.4792, 0.5304, 0.3294], ["H", "2i", 0.0182, 0.6732, 0.445], ["H", "2i", 0.0133, 1.0039, 0.6508], ["H", "2i", 0.1116, 0.15, 0.9022], ["H", "2i", 0.1346, 0.5364, 0.4381], ["H", "2i", 0.1741, 0.8129, 0.0141], ["H", "2i", 0.2956, 0.0184, 0.5609], ["H", "2i", 0.3062, 0.5604, 0.0563], ["H", "2i", 0.3365, 0.0018, 1.0079], ["H", "2i", 0.3449, 0.7376, 0.3081], ["H", "2i", 0.3944, 0.1577, 0.8152], ["H", "2i", 0.426, 0.916, 0.8905], ["H", "2i", 0.3923, 0.4594, 0.3732], ["H", "2i", 0.4744, 0.7878, 0.591], ["Cl", "2i", 0.2316, 0.3004, 0.4607], ["Cl", "2i", 0.2648, 0.0055, 0.2302], ["Cl", "2i", 0.4381, 0.3026, 0.0936]], "relaxed_in": "r²SCAN+rVV10", "starting_structure": "a measured one from the Crystallography Open Database"}, "values": {"mean_charges_e": {"Cu": 1.05, "C": 0.33, "O": -1.23, "N": -1.34, "H": 0.34, "Cl": -0.68}, "charges_of_unlike_sites_e": {"C1": 0.53, "C2": -0.01, "C3": 0.55, "C4": 0.01, "C5": 0.54, "C6": 0.05, "C7": 0.55, "C8": 0.01, "C9": 0.06, "C10": 0.47, "C11": -0.01, "C12": 0.46, "C13": 1.12, "H1": 0.59, "H2": 0.13, "H3": 0.11, "H4": 0.58, "H5": 0.12, "H6": 0.12, "H7": 0.14, "H8": 0.6, "H9": 0.25, "H10": 0.58, "H11": 0.61, "H12": 0.53, "H13": 0.12, "Cl1": -0.73, "Cl2": -0.64, "Cl3": -0.65}, "mean_basin_volumes_Å3": {"Cu": 11.6, "C": 9.6, "O": 18.9, "N": 13.0, "H": 4.1, "Cl": 30.6}}, "ground_state": {"method": "r²SCAN+rVV10", "program": "our DFT code", "energy_above_hull_meV_per_atom": 175, "magnetic_order": "antiferromagnetic", "kind_of_order_is_decided_in_this_method": false}, "notes_on_the_results": {"notes": ["The remaining notes are on the crystal's structure and ground state.", "The magnetic order is undecided, since the lowest states are too close to rank with confidence."]}, "run_times": {"this_property": ["Our DFT code, r²SCAN+rVV10 single point with Bader charges (72 atoms, 60 k-points, spin-polarised): 2.3 min on 16 vCPUs (AMD EPYC)."]}}